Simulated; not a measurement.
{"formula": "CaMg4Zn2", "space_group": "R-3m", "property": "orbital make-up of the electronic states", "method": {"name": "r²SCAN, with Löwdin's projections of the states", "program": "our DFT code", "known_error": "In our tests on 61 crystals, our DFT code and VASP agreed within 0.05 eV on a centre and 1 point on a share nine times in ten, but another choice of orbitals often changes a share by 10 to 60% of itself, and typically moves a centre by 0.1 eV, or by 0.3 for an early metal's d and 0.7 for a metal's p."}, "notes": ["Our DFT code projects the states on free atoms' orbitals, made orthogonal by Löwdin's method, and our own script averages over energy, so counts and shares are approximate.", "A shell's centre is the mean energy of the middle 80% of its filled states, over all its element's atoms, and its marks are the means around their 10% and 90% points. Its count includes its share of the bonds, so a formally empty shell has one too.", "In our tests against measurement (in arXiv:1505.05245 and arXiv:2007.11150), r²SCAN put the d states of Zn and Cd 1.6 to 3.2 eV too high.", "Energies are from the Fermi level, and states are counted down to −17 eV. A shell may have gaps between its marks, so its centre is a mean and needn't be a level. Weight in a distant band can pull a mark far out, and the centre too.", "Densities of states are of both spins, and are converged to about 5%, except beside narrow peaks and in dips. Those at the Fermi level are averaged over about 0.1 eV, so beside a steep edge they take in its tail.", "The empty d shell of Ca is projected on for the shares, and not for the counts.", "The d shell of Ca is wide enough to take in part of the neighbours' states, so its weight at the Fermi level can be too high."], "caution": "Some of these results are doubtful; see the notes after them.", "structure": {"cell": {"a": 4.722, "c": 24.269}, "sites": [["Ca", "3a", 0, 0, 0], ["Mg", "6c", 0, 0, 0.1386], ["Mg", "6c", 0, 0, 0.4218], ["Zn", "6c", 0, 0, 0.2548]], "relaxed_in": "r²SCAN", "starting_structure": "a calculated one from the Alexandria database"}, "values": {"filled_shells": {"Zn 3d": {"electrons_per_atom": 10.0, "centre_eV": -7.34, "lower_mark_eV": -7.4, "upper_mark_eV": -7.3}}, "states_at_the_fermi_level_per_eV_per_atom": 0.47, "mean_states_per_eV_per_atom_in_ranges_from_the_fermi_level": {"−1.5 to 0 eV": 0.43, "−0.3 to 0 eV": 0.47, "0 to 0.3 eV": 0.46, "0 to 1.5 eV": 0.39}, "shares_at_the_fermi_level_percent": {"Ca 3d": 23, "the rest": 76}, "states_at_the_fermi_level_per_eV_per_atom_of_its_element": {"Ca 3d": 0.77, "Zn 3d": 0.003}}, "ground_state": {"method": "r²SCAN", "program": "our DFT code", "energy_above_hull_meV_per_atom": 50, "magnetic_order": "none"}, "notes_on_the_results": {"notes": ["Within 1.5 eV of the Fermi level the density of states, per eV and atom and averaged over about 0.1 eV, is highest (0.48) at −1.05 eV. Within 1.5 eV of the Fermi level it is lowest (0.35) at the lower end of that range.", "The rest of the states lies in shells that aren't named, such as most elements' outer s, or in no orbital, as between the atoms. At the Fermi level it is so large that the named shells are a poor description. Most metals' empty p shells aren't projected on, so their neighbours' counts and shares take in part of that weight.", "The remaining notes are on the crystal's structure and ground state.", "Another structure of this formula, one from Alexandria in space group Cmmm, lies 34 meV per atom below the crystal."]}, "run_times": {"this_property": ["Our DFT code, r²SCAN single point with density of states, 2 runs (7 atoms, 9×9×9 k-mesh, 16×16×16 k-mesh for the density of states): 15 to 19 s each on 16 vCPUs (Intel Xeon).", "Of these, the runs added for the analysis of the shells (methods run: r²SCAN) used 4.0 vCPU-minutes.", "Of these, the runs added for the analysis of the Fermi level (methods run: r²SCAN) used 5.1 vCPU-minutes.", "A calculation may also rest on runs that weren't added for it."]}}